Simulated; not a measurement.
{"material": "amorphous SiO₂/largely crystalline HfO₂ with an oxide layer of 50% Rb and 50% Sr, at 10.9×10¹⁴ cations/cm²", "family": "thinner and thicker dipole layers between amorphous silica and largely crystalline hafnia", "design": {"dopant": "Rb", "codopant": "Sr", "share": 50, "cations": 12}, "added_cations_1e14_per_cm2": {"Rb": 5.44, "Sr": 5.44}, "method": "Learned potentials made this structure. NEP89 quenched the two films, and PET-MAD relaxed them, and then, with every mass set to 25 u, melted the middle of the stack at 5000 K, held it at 3200 K for 4.5 ps, cooled it to 1400 K in 9 ps and then to 100 K, and relaxed it. r²SCAN at 500 eV (PAW, Γ point, dipole correction) then relaxed it for up to 12 steps, towards 0.12 eV/Å. Atoms tagged 0 stayed where the potentials put them, and those tagged 2 moved as one body. The undoped stacks' and crystalline oxides' values were calculated beforehand in the DFT code, with the same PAW files. A threshold shift is the vacuum step of a blank, which is the same stack with a layer of HfO₂, less this stack's. The blank's layer has as many cations as this one. What HSE06 adds to the blank is taken from a blank with eight. No cell was tested for whether bonds still join the silica to the hafnia.", "check_against_measurements": "At this dose the method failed its check. With La, Al and Y, mean shifts from the blank were 0.37 V off, where predicting no shift gives 0.29, though the three came out in the measured order. From the stack with no layer, which wasn't the check's zero, they were 0.20 V off. The measured values were interpolated or scaled from other doses, and the other elements and quantities are unchecked at this one. No measured shift was compared for Rb. Measured with Sr alone, in other stacks: the most negative of five caps of unknown dose (Kirsch et al., Applied Physics Letters, 2008), whose shifts were 0.25 to 0.6 V in size (Sivasubramani et al., VLSI Symposium 2007).", "limits": "There is no silicon channel, gate metal or fixed charge, and the layer was put at the interface by hand. The potentials have no explicit long-range electrostatics. PET-MAD's energies favour large dipoles more than r²SCAN's do, so it probably exaggerates differences between layers. The slab's free faces can set its gap. The melt's height is fixed by an assumed volume for each oxide, which the added thickness mostly repeats.", "note": "This is one small glass. Its step scatters from glass to glass by 0.6 to 1.2 V, depending on the layer, so only the mean of many is a prediction. A state's shares are as the DFT code divides it among the atoms, and another division would give other shares.", "zero_of_the_shifts": "The blank only adds HfO₂ to HfO₂, which should shift nothing, yet its vacuum step lies 0.41 ± 0.05 V from that of the stack with no layer, for an unknown cause. So the zero of these shifts is unsure by about that much, and those from the blank were mostly more negative than the measured ones.", "threshold_shift_of_all_cells_V": {"mean": -2.36, "standard_error": 0.113, "cells": 120, "mean_from_the_stack_with_no_layer": -1.944}, "r2SCAN": {"vacuum_step_hafnia_less_silica_eV": 0.896, "slab_gap_eV": 3.625, "highest_filled_state_shares": {"O": 0.95, "Si": 0.0, "Hf": 0.04, "Rb": 0.0, "Sr": 0.0}, "lowest_empty_state_shares": {"O": 0.68, "Si": 0.26, "Hf": 0.0, "Rb": 0.05, "Sr": 0.01}, "threshold_shift_V": -1.457, "largest_force_left_eV_per_angstrom": 0.045, "dopants": {"Rb": {"effective_coordination_number": 5.78, "oxygen_bond_angstrom": 2.916, "share_of_its_oxygens_on_Si": 0.65, "share_of_its_oxygens_on_Hf": 0.42}, "Sr": {"effective_coordination_number": 5.19, "oxygen_bond_angstrom": 2.494, "share_of_its_oxygens_on_Si": 0.44, "share_of_its_oxygens_on_Hf": 0.64}}, "Si_O_Si_bridges": 42, "oxygens_on_one_Si": 12, "O_O_bonds": 0}, "structure_from_the_learned_potentials": {"cell_angstrom": [10.5, 10.5, 31.0], "elements": "O O Si Si Si O O O Si O O Si O O Si O Si O Si Si O O O O O Si O Si O O O O Si O Si Si O O Si O O O O Si O O O O O O Si O O Si O O O O O O Si O Si O Si Si O O O Si Si O O O O O O O Hf O O Hf O Hf O Hf Hf O Hf O Hf Hf O O Hf O O O Hf O O O O O O Hf O O Hf O O Hf O O Hf O Hf O Hf O Hf Hf Hf O Hf O Hf O O O Hf O O O O O O O O O Hf O O Hf Rb Sr O Rb Sr Rb Sr Rb Sr O O O O Sr O O O Rb Sr O Rb", "tags": "111000111001100110111010000111100000001000100111101011110011111010111000221111211121221112211211222122211221112111112111122122111212121122111112111111111111111111111", "positions_angstrom": [[6.507, 8.712, 10.062], [9.86, 0.48, 11.189], [1.116, 5.968, 11.402], [5.177, 0.056, 6.98], [10.236, 8.836, 7.366], [8.065, 0.122, 8.679], [1.583, 4.569, 12.071], [1.619, 10.138, 10.349], [10.031, 2.944, 14.498], [1.141, 4.42, 7.759], [4.697, 5.555, 5.799], [2.143, 3.617, 13.287], [9.426, 8.75, 15.178], [2.021, 5.082, 5.394], [1.091, 3.98, 6.193], [1.908, 7.122, 12.178], [6.224, 7.508, 11.09], [6.965, 6.523, 6.942], [10.483, 9.771, 10.417], [4.879, 4.896, 9.621], [1.223, 6.16, 9.77], [5.476, 10.496, 8.543], [8.474, 6.755, 9.388], [4.266, 1.364, 6.581], [8.49, 2.088, 6.95], [3.159, 6.142, 5.925], [2.283, 10.496, 5.609], [6.684, 10.351, 9.655], [3.665, 7.536, 14.201], [2.048, 2.513, 10.268], [4.898, 3.531, 10.551], [9.384, 10.019, 6.57], [2.674, 8.983, 6.123], [4.204, 9.258, 6.7], [2.622, 1.268, 6.593], [8.585, 3.684, 6.606], [8.774, 4.814, 7.787], [2.877, 6.382, 7.512], [2.356, 0.931, 9.752], [6.706, 0.15, 6.373], [2.934, 7.616, 5.241], [1.292, 8.655, 6.954], [10.459, 6.805, 16.765], [8.154, 0.487, 7.101], [1.854, 2.555, 6.014], [9.948, 8.407, 11.226], [5.523, 6.181, 10.369], [5.382, 7.926, 12.396], [2.648, 4.44, 14.586], [9.471, 7.399, 7.173], [3.578, 2.62, 10.938], [7.084, 4.106, 6.015], [7.673, 7.057, 11.728], [0.27, 8.161, 15.846], [6.65, 0.75, 10.929], [3.417, 2.824, 12.562], [10.009, 3.853, 5.76], [5.543, 4.683, 8.163], [1.917, 9.46, 13.466], [1.013, 2.531, 13.72], [9.045, 7.104, 10.865], [5.864, 8.877, 14.929], [2.218, 7.926, 13.582], [2.164, 1.002, 8.153], [5.313, 7.638, 14.055], [2.068, 5.464, 8.575], [3.279, 4.867, 9.448], [3.847, 1.059, 10.47], [6.033, 6.28, 14.506], [8.352, 6.4, 7.805], [6.032, 5.204, 6.689], [10.206, 9.215, 8.946], [9.32, 3.282, 24.114], [1.814, 10.143, 23.496], [9.679, 1.758, 22.119], [7.505, 1.366, 19.091], [6.859, 6.585, 20.724], [9.045, 7.292, 19.484], [3.256, 8.543, 23.944], [3.192, 7.954, 21.979], [2.401, 4.954, 21.864], [8.807, 7.123, 21.381], [9.898, 8.626, 25.759], [5.883, 3.695, 22.842], [1.844, 1.548, 25.42], [3.025, 1.506, 23.758], [7.628, 9.94, 20.043], [4.931, 5.657, 22.885], [5.819, 2.381, 18.557], [4.074, 3.325, 23.91], [8.631, 1.363, 23.91], [0.323, 10.477, 21.687], [7.267, 9.417, 18.15], [6.755, 4.699, 24.655], [5.9, 0.004, 22.811], [2.325, 3.168, 19.981], [9.71, 6.976, 23.873], [7.157, 7.689, 25.685], [5.882, 6.563, 24.734], [1.326, 4.327, 17.714], [9.825, 10.118, 23.619], [1.449, 3.498, 23.621], [1.925, 8.594, 25.574], [6.634, 2.034, 23.635], [1.844, 10.378, 20.181], [0.571, 6.869, 25.334], [1.668, 6.758, 23.635], [1.75, 1.656, 22.017], [2.849, 5.041, 18.913], [7.854, 4.173, 22.189], [1.837, 4.973, 25.643], [3.163, 1.336, 20.421], [7.435, 6.79, 23.255], [6.469, 6.006, 17.585], [1.479, 5.404, 16.056], [9.665, 1.622, 15.363], [8.664, 5.186, 23.875], [7.284, 0.892, 21.523], [0.889, 3.505, 21.544], [6.09, 2.374, 16.64], [1.508, 6.774, 21.551], [2.968, 5.119, 23.935], [0.456, 3.331, 25.315], [7.56, 3.913, 19.059], [8.327, 8.486, 24.28], [9.84, 1.366, 25.602], [5.179, 7.392, 21.56], [1.52, 6.424, 19.58], [9.614, 10.363, 20.055], [7.324, 10.279, 24.278], [6.115, 5.325, 19.339], [9.861, 5.157, 25.655], [9.984, 3.309, 20.115], [5.341, 8.334, 23.497], [8.157, 8.886, 21.962], [5.711, 9.293, 21.017], [3.886, 6.709, 24.996], [4.252, 10.467, 24.182], [5.855, 3.334, 20.809], [0.246, 8.334, 21.482], [8.127, 2.685, 20.72], [4.349, 1.216, 22.013], [4.342, 6.303, 19.958], [0.632, 10.216, 25.208], [4.49, 0.014, 12.963], [7.471, 7.765, 16.494], [4.643, 4.079, 18.45], [9.559, 3.02, 10.496], [7.767, 0.665, 16.531], [8.725, 5.931, 14.008], [5.035, 4.701, 16.022], [4.105, 8.828, 17.514], [0.466, 8.615, 18.912], [10.243, 5.526, 21.814], [9.976, 5.919, 11.515], [4.352, 1.088, 18.853], [1.129, 9.22, 16.661], [10.316, 0.027, 13.522], [3.136, 5.965, 17.082], [10.402, 4.24, 15.416], [8.991, 3.271, 13.353], [0.855, 1.598, 17.713], [9.63, 5.13, 18.505], [1.171, 7.236, 14.707], [6.587, 2.746, 12.646]]}, "structure_after_r2SCAN": {"cell_angstrom": [10.5, 10.5, 31.0], "elements": "O O Si Si Si O O O Si O O Si O O Si O Si O Si Si O O O O O Si O Si O O O O Si O Si Si O O Si O O O O Si O O O O O O Si O O Si O O O O O O Si O Si O Si Si O O O Si Si O O O O O O O Hf O O Hf O Hf O Hf Hf O Hf O Hf Hf O O Hf O O O Hf O O O O O O Hf O O Hf O O Hf O O Hf O Hf O Hf O Hf Hf Hf O Hf O Hf O O O Hf O O O O O O O O O Hf O O Hf Rb Sr O Rb Sr Rb Sr Rb Sr O O O O Sr O O O Rb Sr O Rb", "tags": "111000111001100110111010000111100000001000100111101011110011111010111000221111211121221112211211222122211221112111112111122122111212121122111112111111111111111111111", "positions_angstrom": [[6.435, 8.726, 10.035], [9.913, 0.496, 11.111], [0.976, 5.849, 11.349], [5.177, 0.056, 6.98], [10.236, 8.836, 7.366], [8.065, 0.122, 8.679], [1.334, 4.394, 11.934], [1.67, 10.08, 10.314], [9.655, 2.741, 14.198], [1.141, 4.42, 7.759], [4.697, 5.555, 5.799], [1.837, 3.45, 13.171], [9.042, 8.456, 14.978], [2.021, 5.082, 5.394], [1.091, 3.98, 6.193], [1.849, 6.917, 12.157], [6.131, 7.546, 11.087], [6.965, 6.523, 6.942], [10.534, 9.755, 10.405], [4.874, 4.883, 9.637], [1.158, 6.123, 9.734], [5.476, 10.496, 8.543], [8.409, 6.786, 9.374], [4.266, 1.364, 6.581], [8.49, 2.088, 6.95], [3.159, 6.142, 5.925], [2.283, 10.496, 5.609], [6.682, 10.344, 9.654], [3.452, 7.622, 14.18], [2.07, 2.496, 10.197], [4.876, 3.525, 10.59], [9.384, 10.019, 6.57], [2.674, 8.983, 6.123], [4.204, 9.258, 6.7], [2.622, 1.268, 6.593], [8.585, 3.684, 6.606], [8.774, 4.814, 7.787], [2.877, 6.382, 7.512], [2.374, 0.91, 9.754], [6.706, 0.15, 6.373], [2.934, 7.616, 5.241], [1.292, 8.655, 6.954], [10.004, 6.54, 16.566], [8.154, 0.487, 7.101], [1.854, 2.555, 6.014], [9.904, 8.422, 11.211], [5.506, 6.184, 10.356], [5.217, 7.948, 12.347], [2.265, 4.29, 14.475], [9.471, 7.399, 7.173], [3.553, 2.599, 10.948], [7.084, 4.106, 6.015], [7.596, 7.16, 11.72], [-0.117, 7.904, 15.677], [6.724, 0.76, 10.912], [3.241, 2.77, 12.55], [10.009, 3.853, 5.76], [5.543, 4.683, 8.163], [1.512, 9.271, 13.357], [0.715, 2.334, 13.547], [8.966, 7.14, 10.857], [5.738, 8.856, 14.847], [1.962, 7.778, 13.55], [2.164, 1.002, 8.153], [5.109, 7.632, 14.002], [2.068, 5.464, 8.575], [3.277, 4.878, 9.452], [3.85, 1.026, 10.524], [5.717, 6.217, 14.433], [8.352, 6.4, 7.805], [6.032, 5.204, 6.689], [10.206, 9.215, 8.946], [8.69, 2.88, 23.867], [1.184, 9.74, 23.248], [9.11, 1.378, 21.886], [6.884, 0.988, 18.888], [6.295, 6.204, 20.469], [8.462, 6.946, 19.195], [2.626, 8.14, 23.697], [2.601, 7.536, 21.732], [1.787, 4.556, 21.602], [8.226, 6.749, 21.114], [9.268, 8.224, 25.512], [5.251, 3.276, 22.61], [1.214, 1.145, 25.173], [2.395, 1.104, 23.51], [7.035, 9.585, 19.839], [4.319, 5.25, 22.64], [5.257, 1.985, 18.22], [3.443, 2.922, 23.663], [8.001, 0.961, 23.662], [-0.273, 10.098, 21.472], [6.66, 9.074, 17.94], [6.125, 4.296, 24.408], [5.274, -0.376, 22.586], [1.755, 2.766, 19.749], [9.08, 6.574, 23.626], [6.527, 7.287, 25.438], [5.252, 6.16, 24.487], [0.823, 3.974, 17.515], [9.195, 9.715, 23.372], [0.819, 3.096, 23.374], [1.295, 8.192, 25.327], [6.0, 1.633, 23.428], [1.284, 9.988, 19.955], [-0.059, 6.466, 25.087], [1.038, 6.356, 23.388], [1.168, 1.257, 21.766], [2.33, 4.642, 18.774], [7.239, 3.763, 21.947], [1.207, 4.571, 25.396], [2.595, 0.948, 20.171], [6.792, 6.402, 22.988], [5.9, 5.676, 17.434], [1.017, 5.134, 15.943], [9.096, 1.417, 14.963], [8.034, 4.784, 23.628], [6.725, 0.516, 21.34], [0.288, 3.089, 21.315], [5.547, 1.96, 16.296], [0.909, 6.387, 21.316], [2.338, 4.717, 23.688], [-0.174, 2.928, 25.068], [7.02, 3.524, 18.792], [7.697, 8.083, 24.033], [9.21, 0.963, 25.355], [4.627, 6.985, 21.361], [0.958, 6.048, 19.344], [9.03, 9.974, 19.833], [6.694, 9.877, 24.031], [5.561, 4.888, 19.159], [9.231, 4.754, 25.408], [9.412, 2.882, 19.862], [4.711, 7.932, 23.25], [7.546, 8.489, 21.7], [5.113, 8.912, 20.778], [3.256, 6.307, 24.748], [3.622, 10.064, 23.935], [5.275, 2.972, 20.545], [-0.353, 7.942, 21.248], [7.534, 2.298, 20.481], [3.766, 0.874, 21.781], [3.783, 5.876, 19.773], [0.002, 9.813, 24.961], [3.851, -0.011, 13.263], [7.217, 7.324, 16.566], [4.099, 3.684, 18.172], [9.022, 2.819, 10.341], [7.122, 0.133, 16.125], [8.357, 5.723, 13.875], [4.54, 4.543, 15.822], [3.72, 8.402, 17.647], [-0.041, 8.261, 18.725], [9.629, 5.14, 21.514], [9.847, 5.918, 11.474], [3.792, 0.721, 18.601], [0.676, 8.979, 16.527], [9.868, -0.268, 13.392], [2.647, 5.67, 16.969], [9.984, 3.978, 15.199], [8.732, 3.205, 12.999], [0.129, 1.276, 17.548], [9.144, 4.745, 18.367], [0.902, 7.029, 14.608], [6.341, 2.306, 12.994]]}, "run_times": ["melt and quench of 2 cells with the learned potential PET-MAD, 64 runs (165 atoms): 2,137 to 5,387 s each on 4 vCPUs (AMD EPYC, Intel Xeon).", "r²SCAN relaxation, 121 runs (165 atoms): 129 to 1,321 s each on 16 vCPUs (AMD EPYC, Intel Xeon).", "HSE06 single point, 4 runs (165 atoms): 450 to 978 s each on 16 vCPUs (AMD EPYC, Intel Xeon)."]}